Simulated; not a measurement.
{"molecule": "P(SiH3)3", "what": "The cross section and rate for the ionisation of tris(silyl)phosphine by electrons, with its polarisability, in the gas", "formula": "H9PSi3", "ligands": {"SiH3": "silyl"}, "about": "Each species is calculated as one molecule in vacuum, in its lowest form found. Molecules are chosen to fill series, and some have never been made.", "series": ["The ions of M(SiH3)3, in the gas", "The ions of PX3, in the gas", "The ions of PH₃₋ₙ(SiH3)ₙ, in the gas", "The ions of P(SiH3)ₙ, in the gas"], "method": {"structure": "The lowest form found of the neutral, a singlet, from starts that the learned potential OrbMol-v2 proposed. It was relaxed in ωB97X-D3(BJ), in PySCF.", "cross_section": "The binary-encounter-Bethe (BEB) model of Kim and Rudd (Phys. Rev. A 50, 3954), a formula with no fitted constant, on the binding and kinetic energies of Hartree–Fock orbitals from PySCF 2.15.1. Those are in def2-TZVP. The level with the largest share (96%) of the orbital that ωB97X-D3(BJ)'s ion lacks is moved to ωB97M-V's vertical ionisation energy, as is any that lies above that, and the others keep Hartree–Fock's energies, which are often too deep. The rates depend strongly on those levels, so they're rougher than the peak. It's the total over all the ions that a collision gives, but leaves out excitation followed by autoionisation. Orbitals of like energies are listed together. Atoms beyond Ne have that basis uncontracted, and SBKJC core potentials, after Huo and Kim (Chem. Phys. Lett. 319, 576). Ionisation from those cores is left out.", "on_G₀W₀'s_levels": "The same sum, on ωB97X-D3(BJ)'s orbitals in that basis, with their binding energies from PySCF's G₀W₀ (density-fitted, by analytic continuation), and with no level moved. Each estimates a band of the photoelectron spectrum, without spin–orbit coupling, though beyond about 20 eV a real band often breaks up into satellites. Levels that DFT puts deeper than 40 eV only keep DFT's energies, and are marked so. A level's make-up is Löwdin's, in the free atoms' orbitals.", "dipole_and_polarisability": "ωB97M-V without its VV10 term, in PySCF, with all electrons in x2c-TZVPPall and diffuse functions. The polarisability is the electronic part alone, from the dipole in small static fields."}, "checks_against_measurements": ["On 13 measured peak cross sections of main-group molecules (etchants, CO2 and halides of Si, Ga, Ge and Sn), BEB on Hartree–Fock's levels is off by a mean of 1.54 Å² (20.6%), and it misses the limits that were set beforehand (20% in values, 50% in their differences, and 85% of those with the right sign). Its mean signed error is -9.8%, and its largest is 3.71 Å². Its differences between related molecules are 38% off, and 10 of the 11 that are clearly not zero have the right sign. On those 13, BEB on G₀W₀'s levels is off by 22.7%, and misses the limits too. On 7 more (alcohols, oxides of nitrogen and C2H2), which are too few to judge, the two are off by 12.5% and 20.6%, or 16.1% and 19.5% with a rough value for SiMe4.", "The rates, and the cross sections away from the peak, aren't checked.", "On 240 measured photoelectron bands up to 20 eV, of 50 small closed-shell molecules with no metal (matched in order), G₀W₀ is off by a mean of 0.24 eV (1.6%) and at most 1.0 eV, which passes the limit of 3% that was set beforehand. On 58 measured first bands of closed shells, many with heavy atoms, G₀W₀ is off by a mean of 0.15 eV (1.3%) and at most 0.5 eV, which passes the limit of 3% that was set beforehand. Radicals' aren't checked.", "On 16 measured polarisabilities (of hydrides, halides, three metallocenes and OsO4), ωB97M-V is off by a mean of 0.31 Å³ (3.6%), which passes the limit of 6% that was set beforehand, as do its trends. It had no case like this one, so this counts as unchecked."], "vertical_ionisation_energy_eV": {"ωB97M-V": 9.42, "PBE0-D3(BJ)": 9.29, "r²SCAN-D4": 9.25, "B2GP-PLYP-D3(BJ)": 9.38, "CCSD(T)": 9.49}, "Hartree–Fock_orbitals_[binding_eV,kinetic_eV,electrons]": [[9.9, 14.8, 2, "moved to the ionisation energy"], [11.2, 16.3, 4], [13.2, 15.2, 6], [13.9, 13.6, 4], [14.3, 12.8, 2], [18.0, 11.0, 2], [19.6, 9.2, 4], [23.9, 7.0, 2]], "BEB_cross_section_Å²": {"10 eV": 0.132, "12 eV": 0.805, "15 eV": 2.99, "20 eV": 7.26, "30 eV": 12.9, "50 eV": 16.3, "70 eV": 16.4, "100 eV": 15.1, "200 eV": 11.1, "500 eV": 6.11, "1000 eV": 3.61}, "its_peak": {"eV": 60, "Å²": 16.5}, "BEB_rate_coefficient_for_Maxwellian_electrons_m³_per_s": {"kT = 2 eV": {"value": 4.9e-16, "with_the_methods'_highest_and_lowest_ionisation_energies": [4.7e-16, 5.2e-16]}, "kT = 3 eV": {"value": 4e-15, "with_the_methods'_highest_and_lowest_ionisation_energies": [3.9e-15, 4.1e-15]}, "kT = 5 eV": {"value": 2.6e-14, "with_the_methods'_highest_and_lowest_ionisation_energies": [2.6e-14, 2.6e-14]}, "kT = 10 eV": {"value": 1.3e-13, "with_the_methods'_highest_and_lowest_ionisation_energies": [1.3e-13, 1.3e-13]}}, "on_G₀W₀'s_levels": {"G₀W₀_levels_[binding_eV,kinetic_eV,electrons,make-up]": [[9.7, 15.2, 2, "67% P 3p"], [10.8, 16.4, 4, "39% P 3p, 30% Si 3p"], [12.5, 15.2, 6, "58% H 1s, 36% Si 3p"], [13.2, 13.5, 4, "48% H 1s, 42% Si 3p"], [13.5, 12.6, 2, "46% H 1s, 43% Si 3p"], [16.5, 11.0, 2, "37% H 1s, 22% P 3s"], [18.0, 9.1, 4, "49% Si 3s, 38% H 1s"], [20.6, 6.9, 2, "42% P 3s, 28% Si 3s"]], "BEB_cross_section_Å²": {"10 eV": 0.0683, "12 eV": 0.87, "15 eV": 3.64, "20 eV": 8.45, "30 eV": 14.5, "50 eV": 17.9, "70 eV": 17.8, "100 eV": 16.3, "200 eV": 11.9, "500 eV": 6.51, "1000 eV": 3.83}, "its_peak": {"eV": 58, "Å²": 18.1}, "BEB_rate_coefficient_for_Maxwellian_electrons_m³_per_s": {"kT = 2 eV": 5.5e-16, "kT = 3 eV": 4.6e-15, "kT = 5 eV": 3e-14, "kT = 10 eV": 1.5e-13}, "agreement": "Its first level, at 9.67 eV, is 3% above ωB97M-V's vertical ionisation energy. Its peak is 9% above that on Hartree–Fock's levels, and its rate at kT = 3 eV is 15% above theirs."}, "in_ωB97M-V": {"dipole_moment_D": 0.28, "mean_polarisability_Å³": 16.9}, "atoms_in_ωB97X-D3(BJ)_Å": "P 0.000 0.000 0.000; Si 1.572 1.267 -0.950; H 1.983 0.641 -2.234; H 2.748 1.358 -0.048; H 1.069 2.640 -1.222; Si -0.986 1.748 0.975; H -2.094 1.274 1.841; H 0.017 2.465 1.805; H -1.537 2.691 -0.035; Si -1.329 0.099 -1.790; H -2.744 0.020 -1.343; H -1.131 1.367 -2.542; H -1.033 -1.043 -2.691", "run_times": ["ωB97X-D3(BJ) relaxations of a neutral species, with its vibrations, and its single points in four functionals and with spin–orbit coupling, and its ions at that structure, its Hartree–Fock orbitals and its dipole in small fields, in PySCF (13 atoms): 451 s on 4 vCPUs (AMD EPYC).", "ωB97X-D3(BJ) single points of a neutral and its cation, with the neutral's Hartree–Fock orbitals and G0W0 levels, in PySCF (13 atoms): 60 s on 4 vCPUs (AMD EPYC)."]}